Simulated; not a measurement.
{"formula": "NaZnCrCl6", "space_group": "P-31c", "property": "refractive index and optical absorption", "method": {"name": "r²SCAN+U by independent particles, moved to HSE06's gap, without excitons, local fields, phonons or spin–orbit coupling", "program": "dft", "known_error": "We have no test on magnets, and in our tests on 54 other crystals with direct gaps over 1.2 eV, it missed the refractive index measured below the gap by 3% on average."}, "notes": ["In a magnet one shift for all transitions is crude, and those within an ion's own shell, which colour many such crystals, are missing.", "The onsets share the error of HSE06's gap. In our tests on 44 magnetic insulators of 3d metals, HSE06 missed the measured gap, mostly an edge of absorption, by 0.7 eV on average, and was usually too wide.", "The remaining notes are on the crystal's structure and ground state.", "In our tests on five chlorides and bromides, the gap in r²SCAN with a U was up to 1.5 eV too narrow.", "r²SCAN+U can choose the wrong magnetic order, or give one to a crystal that really has none."], "caution": "Some of these results are doubtful; see the notes after them.", "structure": {"cell": {"a": 6.216, "c": 12.223}, "sites": [["Na", "2b", 0, 0, 0], ["Zn", "2c", "1/3", "2/3", 0.25], ["Cr", "2d", "2/3", "1/3", 0.25], ["Cl", "12i", 0.0114, 0.3676, 0.639]], "relaxed_in": "r²SCAN+U (U = 1 eV on Cr)", "starting_structure": "a calculated one from the Alexandria database"}, "values": {"refractive_index_at_long_wavelengths": 1.82, "electronic_permittivity": 3.32, "refractive_index_at_589_nm": 1.86, "refractive_index_at_589_nm_by_polarisation": {"across c": 1.88, "along c": 1.84}, "birefringence_at_long_wavelengths": 0.038, "birefringence_at_589_nm": 0.044, "abbe_number": 27, "onset_of_direct_absorption_at_1_per_μm_eV": 4.21, "onset_above_band_gap_eV": 0.1, "onset_of_direct_absorption_at_10_per_μm_eV": 4.45, "direct_absorption_at_589_nm_per_μm": 0, "efficiency_of_an_ideal_solar_cell_0.5_μm_thick_by_direct_absorption_percent": 0.0}, "ground_state": {"method": "r²SCAN+U", "program": "dft", "energy_above_hull_meV_per_atom": 21, "magnetic_order": "antiferromagnetic", "kind_of_order_is_decided_in_this_method": false}, "notes_on_the_results": {"notes": ["Every transition is moved up by 1.22 eV, which makes the least direct gap 4.11 eV, as in HSE06. That is also its band gap.", "The transition across r²SCAN+U's least direct gap is weak: its Kane energy 2|p|²/m is 0.02 eV, as a mean over polarisations (0.01 across c and 0.02 along c). That is summed over the 2 transitions within about 0.03 eV of the lowest. The first transition at that point whose mean Kane energy is 1 eV or more lies 1.96 eV higher.", "The polarisations' onsets lie close together: their spread, from where one reaches 1 per μm to where all do, is 0.03 eV.", "Up to 11 eV, the mean ε₂, smoothed by 0.1 eV, has peaks of 3.8 at 6.4 eV, 2.7 at 8.5 eV and 4.1 at 10.5 eV.", "The order of its spins splits polarisations that the given structure makes alike, so the spread of the onsets is unsure, and the birefringence may owe something to that order.", "The remaining notes are on the crystal's structure and ground state.", "The magnetic order is undecided, since the lowest states are too close to rank with confidence."]}, "run_times": {"this_property": ["HSE06 single point with band energies (36 atoms, 8 k-points, bands at 5 k-points, spin-polarised): 2.1 min on 32 vCPUs (Intel Xeon).", "r²SCAN+U single point with independent-particle optics (36 atoms, 54 k-points, 326 bands, k·p interpolation between the k-points, spin-polarised): 3.6 min on 16 vCPUs (Intel Xeon).", "r²SCAN+U single point with independent-particle optics (36 atoms, 54 k-points, 1 k-point for the optics, 89 empty bands, spin-polarised): 86 s on 16 vCPUs (Intel Xeon).", "Together these used 2.4 vCPU-hours."]}}